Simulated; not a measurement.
{"formula": "LaV0.625Ti0.375O3", "space_group": "P2_1/c", "property": "random alloy", "of": {"alloy": "LaV1-xTixO3", "x": 0.375}, "method": {"name": "r²SCAN+U (U = 1.4 eV on Ti and 1 eV on V) on a special quasirandom cell of 80 atoms, at 0 K and without the entropy of mixing; the gap is HSE06's without spin–orbit coupling, from that cell's highest filled level to its lowest empty one", "program": "The DFT code, and icet 4.0 for the arrangement", "known_error": "In our tests on seven magnetic oxides of Ti or V, HSE06's gap was 0.9 to 2.2 eV wider than the measured one."}, "notes": ["The gap is that of one small arrangement, whose outermost levels may lie on a few atoms, so it can differ in a larger cell.", "HSE06 can hold up the moments of an open d shell, and open a false gap in a compound that is really a metal, or make a real gap far too wide.", "r²SCAN+U can choose the wrong magnetic order for an end member, or give one to a crystal that really has none.", "The distances are means over each shared site's 6 nearest atoms.", "Ti is spread evenly over 2 kinds of site, though real atoms may prefer one.", "The formation energy is relative to double hcp La, Ti's fitted energy, V's fitted energy and O₂'s fitted energy."], "caution": "Some of these results are doubtful; see the notes after them.", "structure": {"cell": {"a": 5.56, "b": 5.605, "c": 9.677, "beta": 125.01}, "sites": [["La", "4e", 0.2431, 0.0364, 0.7499], [{"V": 0.625, "Ti": 0.375}, "2a", 0, 0, 0], [{"V": 0.625, "Ti": 0.375}, "2d", 0.5, 0, 0.5], ["O", "4e", 0.1681, 0.2144, 0.458], ["O", "4e", 0.2442, 0.7102, 0.4592], ["O", "4e", 0.3258, 0.0167, 0.2488]], "relaxed_in": "r²SCAN+U", "starting_structure": "one between the relaxed LaVO3 and LaTiO3, both begun in the structure of LaVO3, which is a measured one from the Crystallography Open Database"}, "values": {"band_gap_eV": 1.07, "mixing_energy_meV_per_atom": -11.8, "interaction_parameter_eV_per_shared_site": -0.252, "formation_energy_eV_per_atom": -3.394, "net_spin_moment_μB_per_atom": null, "mean_sizes_of_spin_moments_in_atomic_spheres_μB": {"Ti": 0.06, "V": 1.8}, "density_g_per_cm3": 6.37, "volume_Å3_per_atom": 12.35, "volume_above_vegards_law_percent": 0.2, "mean_nearest_neighbour_distances_Å": {"V–O": 2.05, "Ti–O": 1.98}}, "ground_state": {"method": "r²SCAN+U", "program": "dft", "energy_above_hull_meV_per_atom": 13}, "notes_on_the_results": {"notes": ["Among measured and predicted phases the hull is of La2TiVO6 (P2_1/c) and LaVO3 (Pnma), and lies 25 meV per atom below the end members in this structure, from which the mixing energy is taken.", "The cell's spins were started in the antiferromagnetic order that was found for LaVO3, with its ions' orbitals filled as in the end members. No other start was tried, so a lower state may exist, and a real alloy's spins may be disordered. The mixing energy is taken from each end member's own lowest state, which for LaTiO3 is antiferromagnetic.", "The cell's net moment of 0.05 μB per atom doesn't count as a value, since it depends on how this one arrangement shares the atoms between the two directions of spin.", "A U can give moments to a compound with one d electron that really has none, as it does the metal SrVO₃, and VO₂, whose ions really pair. An end member here has similarly small moments, so the alloy's values may share that doubt.", "The structure is the supercell's average, in LaVO3's symmetry, and the atoms lie up to 0.14 Å from its sites. A learned potential took the relaxation's first steps, and DFT finished it."]}, "run_times": {"this_property": ["r²SCAN+U single point, 10 runs (20 atoms): from 9 s (36 k-points, light settings) to 75 s (36 k-points, spin-polarised) on 4 vCPUs, summing to 5.2 min.", "r²SCAN+U single point, 17 runs (spin-polarised, light settings): from 11 s (20 atoms, 36 k-points) to 28 s (40 atoms, 16 k-points) on 16 vCPUs, summing to 5.8 min.", "r²SCAN+U search for the lowest filling of the orbitals, 6 runs (20 atoms, spin-polarised, light settings): from 71 s to 5.2 min (both of those: 18 k-points) on 4 vCPUs, summing to 14 min.", "r²SCAN+U relaxation, 4 runs (20 atoms, 36 k-points, spin-polarised): from 51 s (5 steps) to 4.1 min (14 steps) on 4 vCPUs (Intel Xeon), summing to 7.8 min.", "r²SCAN+U relaxation, 2 runs (20 atoms, 150 k-points, spin-polarised, 2 steps): 4 to 8 s each on one H100 GPU.", "r²SCAN+U single point with band energies (20 atoms, 150 k-points, bands at 144 k-points, spin-polarised): 49 s on 16 vCPUs (Intel Xeon).", "r²SCAN+U single point with band energies, 2 runs (20 atoms, 150 k-points, spin-polarised): 47 s (bands at 30 k-points) and 94 s (bands at 52 k-points) on 4 vCPUs.", "The learned potential PET-MAD, first guess at the structure, which DFT may not use (20 atoms): 12 s on 4 vCPUs (AMD EPYC).", "r²SCAN+U single point, 7 runs (20 atoms): from 26 s (72 k-points, light settings) to 94 s (36 k-points, spin-polarised) on 4 vCPUs (Intel Xeon), summing to 5.7 min.", "r²SCAN+U single point, 29 runs (spin-polarised): from 8 s (20 atoms, 80 k-points, light settings) to 15 min (80 atoms, 48 k-points) on 16 vCPUs, summing to 31 min.", "r²SCAN+U relaxation, 7 runs (spin-polarised): from 16 s (20 atoms, 36 k-points, 6 steps) to 10 min (80 atoms, 12 k-points, 6 steps) on 16 vCPUs, summing to 16 min.", "r²SCAN+U single point with band energies, 4 runs (spin-polarised): from 33 s (20 atoms, 150 k-points, bands at 43 k-points) to 46 min (80 atoms, 48 k-points, bands at 120 k-points) on 16 vCPUs, summing to 60 min.", "The learned potential PET-OMat, relaxations of the shaken end members, with the choice of their supercell (80 atoms): 42 s on 4 vCPUs (AMD EPYC).", "icet and the learned potential PET-OMat, search for a special quasirandom structure, and its relaxation to start DFT from (80 atoms): 60 s on 4 vCPUs (AMD EPYC).", "r²SCAN+U relaxation, unconverged (80 atoms, 12 k-points, spin-polarised, 6 steps): 19 min on 16 vCPUs (Intel Xeon).", "HSE06 single point with band energies (80 atoms, 8 k-points, bands at 3 k-points, spin-polarised): 16 min on 32 vCPUs (Intel Xeon).", "Together these used 46 vCPU-hours and 13 s of an H100.", "Its runs, timed or not, include those on its pure end members."]}}